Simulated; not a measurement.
{"formula": "MgAu4Zn2", "space_group": "I4/mmm", "property": "plasma frequency and Fermi velocity", "method": {"name": "r²SCAN", "program": "The DFT code and BoltzTraP2 26.3.1", "known_error": "In our tests on 28 metals, its plasma frequencies missed the measured ones by 13% in the median and were mostly too high, most of all in the magnets Fe and FeSn, at 1.7 and 2.6 times the measured."}, "notes": ["BoltzTraP2 interpolated the bands from 405 irreducible k-points. The sums over the Fermi surface are at 300 K, without spin–orbit coupling. The plasma frequency is Drude's, unscreened. All electrons are taken to have one mean free path λ, which isn't calculated. Correlations that make electrons heavier are left out."], "values": {"plasma_frequency_eV": 6.87, "rms_fermi_velocity_1e5_m_per_s": 11.2, "resistivity_times_mean_free_path_1e-16_ohm_m2": 12.6, "lowest_plasma_frequency_eV": 6.08, "highest_plasma_frequency_eV": 7.24, "resistivity_times_mean_free_path_along_best_axis_1e-16_ohm_m2": 11.9, "resistivity_times_mean_free_path_along_worst_axis_1e-16_ohm_m2": 14.4}, "structure": {"cell": {"a": 6.629, "c": 5.616}, "sites": [["Mg", "2a", 0, 0, 0], ["Au", "8f", 0.25, 0.25, 0.25], ["Zn", "4c", 0, 0.5, 0]], "relaxed_in": "r²SCAN", "starting_structure": "a calculated one from the Alexandria database"}, "ground_state": {"method": "r²SCAN", "program": "dft", "energy_above_hull_meV_per_atom": 68, "magnetic_order": "none"}, "notes_on_the_results": {"notes": ["The plasma frequency is 7.24 eV in the ab plane and 6.08 along c, with a root mean square of 6.87. On their own k-mesh, these sums have 0.25 states per eV and atom at the Fermi level.", "The resistivity times λ is 11.9 × 10⁻¹⁶ Ω m² in the ab plane and 14.4 along c, with a harmonic mean of 12.6."]}, "run_times": {"this_property": ["r²SCAN single point with band energies, 2 runs (7 atoms, 7×7×7 k-mesh): 13 s (bands at 75 k-points) and 33 s (bands at 163 k-points) on 4 vCPUs.", "r²SCAN single point with band energies, 3 runs (7 atoms, 7×7×7 k-mesh): from 10 s to 12 s (both of those: bands at 320 k-points) on 16 vCPUs (AMD EPYC), summing to 32 s.", "BoltzTraP2, band interpolation and Boltzmann transport, 3 runs (7 atoms): from 8 s (4 bands, 75 irreducible k-points) to 12 s (5 bands, 405 irreducible k-points) on 4 vCPUs (Intel Xeon), summing to 30 s.", "Together these used 14 vCPU-minutes."]}}